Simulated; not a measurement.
{"series": "Core levels after adsorption of oxidants on bare amorphous InGaZnO₄", "what_changes": "the oxidant", "about": "These values are gathered from the members' own records, and the series may have further members that aren't given here. A pair of members is compared in the methods that have both. The methods disagree on it if two put it in opposite orders, each by more than any stated margin, and it's otherwise too close to tell if one is within that margin. Signs are counted likewise. A percentage is null where the mean size is within the margin. Agreement between methods doesn't show that they're right.", "quantities": [{"quantity": "O 1s binding energy from the clean face's vacuum level, in eV", "methods_and_checks": ["Plane-wave PAW DFT in VASP 6.6.1, as the difference of total energies with and without a core hole, corrected on a surface for the hole's periodic images. Each functional takes the same structure, which r²SCAN+rVV10 in our DFT code relaxed, mostly from a learned potential's proposal. Each element's binding energies are tied to one measured line, so the functionals' agreement on their size shows little, and it's their changes between members that test them. The runs have a frozen core, and on our test molecules r²SCAN's 2p shifts of Al, Si, P and S were on average 6 to 7% larger than all-electron PySCF's, by up to 0.6 eV, and some metals' were off by as large a share or more. A small shift whose initial- and final-state parts nearly cancel can be off by a larger one. A member with unlike atoms of an element gives the sort that its note names. Unless the quantity names an element, that atom can be of another element from one member to the next, as the one that binds comes first. Outside metals each face has its own zero, its vacuum level, so a change of binding energy between faces includes that of their potentials, and spectra wouldn't show it as it stands. Members can differ in their site and coverage, and their own records have the known errors."], "members": [{"member": "H2O", "note": "1s of O in H2O, bonded to 2 H, and to Zn of the surface; its sort is unchecked against measurements", "r²SCAN": 539.6, "HSE06": 539.64, "PBEsol": 539.46}, {"member": "H2O2", "note": "1s of O in H2O2, bonded to H and O, and to Zn of the surface; its own record has a doubt; its sort is unchecked against measurements. Its energy was slow to settle, probably as electrons drifted into a level that the hole pulls down, so every functional's value may include some or all of that transfer.", "r²SCAN": 539.5, "HSE06": 539.59, "PBEsol": 539.44}, {"member": "N2O", "note": "1s of O in N2O, bonded to N; its own record has a doubt; its sort is unchecked against measurements. Its energy was slow to settle, probably as electrons drifted into a level that the hole pulls down, so every functional's value may include some or all of that transfer.", "HSE06": 541.73, "PBEsol": 541.41}, {"member": "CO2", "note": "1s of O in CO2, bonded to C, and to Ga of the surface; its sort is unchecked against measurements", "r²SCAN": 538.03, "HSE06": 538.12, "PBEsol": 537.97}]}, {"quantity": "shift of the named atom's line from the free molecule's, in eV", "methods_and_checks": ["Plane-wave PAW DFT in VASP 6.6.1, as the difference of total energies with and without a core hole, corrected on a surface for the hole's periodic images. Each functional takes the same structure, which r²SCAN+rVV10 in our DFT code relaxed, mostly from a learned potential's proposal. Each element's binding energies are tied to one measured line, so the functionals' agreement on their size shows little, and it's their changes between members that test them. The runs have a frozen core, and on our test molecules r²SCAN's 2p shifts of Al, Si, P and S were on average 6 to 7% larger than all-electron PySCF's, by up to 0.6 eV, and some metals' were off by as large a share or more. A small shift whose initial- and final-state parts nearly cancel can be off by a larger one. A member with unlike atoms of an element gives the sort that its note names. Unless the quantity names an element, that atom can be of another element from one member to the next, as the one that binds comes first. Outside metals each face has its own zero, its vacuum level, so a change of binding energy between faces includes that of their potentials, and spectra wouldn't show it as it stands. Members can differ in their site and coverage, and their own records have the known errors."], "members": [{"member": "H2O", "note": "1s of O in H2O, bonded to 2 H, and to Zn of the surface; counted from free H2O's O bonded to 2 H; its sort is unchecked against measurements", "r²SCAN": -0.3, "HSE06": -0.26, "PBEsol": -0.44}, {"member": "H2O2", "note": "1s of O in H2O2, bonded to H and O, and to Zn of the surface; counted from free H2O2's O bonded to H and O; its own record has a doubt; its sort is unchecked against measurements. Its energy was slow to settle, probably as electrons drifted into a level that the hole pulls down, so every functional's value may include some or all of that transfer.", "r²SCAN": -1.38, "HSE06": -1.3, "PBEsol": -1.53}, {"member": "N2O", "note": "1s of N in N2O, bonded to N, and to Zn of the surface; counted from free N2O's N bonded to N; its own record has a doubt; its sort is unchecked against measurements. Its energy was slow to settle, probably as electrons drifted into a level that the hole pulls down, so every functional's value may include some or all of that transfer. Its values, but for PBEsol's, are from a second start, which stops sooner, with less transfer of electrons, and where a transfer is real the first may be the better.", "HSE06": -0.2, "PBEsol": -0.5}, {"member": "CO2", "note": "1s of O in CO2, bonded to C, and to Ga of the surface; counted from free CO2's O bonded to C; its sort is unchecked against measurements", "r²SCAN": -3.41, "HSE06": -3.3, "PBEsol": -3.45}]}, {"quantity": "shift from the substrate's own line, of a surface atom that the species has changed, in eV", "methods_and_checks": ["Plane-wave PAW DFT in VASP 6.6.1, as the difference of total energies with and without a core hole, corrected on a surface for the hole's periodic images. Each functional takes the same structure, which r²SCAN+rVV10 in our DFT code relaxed, mostly from a learned potential's proposal. Each element's binding energies are tied to one measured line, so the functionals' agreement on their size shows little, and it's their changes between members that test them. The runs have a frozen core, and on our test molecules r²SCAN's 2p shifts of Al, Si, P and S were on average 6 to 7% larger than all-electron PySCF's, by up to 0.6 eV, and some metals' were off by as large a share or more. A small shift whose initial- and final-state parts nearly cancel can be off by a larger one. A member with unlike atoms of an element gives the sort that its note names. Unless the quantity names an element, that atom can be of another element from one member to the next, as the one that binds comes first. Outside metals each face has its own zero, its vacuum level, so a change of binding energy between faces includes that of their potentials, and spectra wouldn't show it as it stands. Members can differ in their site and coverage, and their own records have the known errors."], "members": [{"member": "H2O", "note": "2p3/2 of surface Zn bonded to 3 O, and to O of the species; its sort is unchecked against measurements", "r²SCAN": 0.43, "HSE06": 0.45, "PBEsol": 0.45}, {"member": "H2O2", "note": "2p3/2 of surface Zn bonded to 3 O, and to O of the species; its sort is unchecked against measurements", "r²SCAN": 0.1, "HSE06": 0.12, "PBEsol": 0.14}, {"member": "N2O", "note": "2p3/2 of surface Zn bonded to 3 O, and to N of the species; its sort is unchecked against measurements", "r²SCAN": 0.69, "HSE06": 0.72, "PBEsol": 0.69}, {"member": "CO2", "note": "2p3/2 of surface Zn bonded to 3 O, and to O of the species; its sort is unchecked against measurements", "r²SCAN": 0.32, "HSE06": 0.33, "PBEsol": 0.34}], "agreement": {"margin": 0.1, "all methods": {"on_each_member's_sign": {"agree": 3, "disagree": 0, "too_close_to_tell": 1}, "on_each_pair's_order": {"agree": 6, "disagree": 0}}, "HSE06 against r²SCAN": {"on_each_member's_sign": {"agree": 3, "disagree": 0, "too_close_to_tell": 1}, "on_each_pair's_order": {"agree": 6, "disagree": 0}, "mean_difference": 0.02, "mean_absolute_difference_as_percent_of_the_mean_size": 5.2, "mean_absolute_difference_in_changes_between_members_as_percent_of_their_mean_size": 3.2}, "PBEsol against r²SCAN": {"on_each_member's_sign": {"agree": 3, "disagree": 0, "too_close_to_tell": 1}, "on_each_pair's_order": {"agree": 6, "disagree": 0}, "mean_difference": 0.02, "mean_absolute_difference_as_percent_of_the_mean_size": 5.2, "mean_absolute_difference_in_changes_between_members_as_percent_of_their_mean_size": 6.4}}}]}